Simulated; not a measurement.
{"material": "GaN with Mg on 8.33% of the cation sites and Hf on 8.33% of the cation sites, as a (0001) film at -2% biaxial strain", "series": ["GaN with 4 Mg on cation sites and 4 X on cation sites, in a cell of 48 formula units, as a film at -2% strain: the element X changes", "GaN with 4 Mg on cation sites and 4 Hf on cation sites, in a cell of 48 formula units, as a film: the strain changes", "GaN with 4 X on cation sites and 4 Hf on cation sites, in a cell of 48 formula units, as a film at -2% strain: the element X changes", "GaN with n Mg on cation sites and n Hf on cation sites, in a cell of 48 formula units, as a film at -2% strain: the number n changes"], "method": "Plane-wave PAW DFT in our DFT code, with static nuclei, in a neutral periodic cell of 48 formula units, Ga40Mg4Hf4N48. Structures were searched with the learned potential PET-MAD, which also proposed the steps, and relaxed on r²SCAN+rVV10's forces at the k-point (¼, ¼, ¼). Values in r²SCAN, PBEsol and LDA are each relaxed again in that functional, on its own lattice, and HSE06's are single points on the r²SCAN+rVV10 structures. Energies, gaps and charges are taken on four k-points that include Γ, after a search for lower electronic states, which also tries spin in the main method, and in the others if the gap is narrow. A gap is between the last filled and the first empty level there, a defect's included. The smooth cutoff is centred at 570 eV, or 510 eV in HSE06. The film is a bulk cell with no surfaces, whose plane is held at this strain from the same composition's stress-free wurtzite phase (positive is tensile). Its height is free. The cations are in one fixed quasi-random arrangement. Coordinations are Hoppe's effective ones, with their weighted bond lengths. The dopants' and vacancies' sites aren't searched again in the reversed state, so it can differ in energy. Uniform reversal is a climbing elastic band on which the columns of atoms along c are held in step. The atoms are otherwise free. A barrier is its top over the starting state. That top wasn't tested for a second unstable direction, so a lower way may lie beside it. The polarisation is half the charge that a reversal moves along c, by Berry phases. Those phases, and the images' and the reversed state's energies, are at (¼, ¼, ¼). The steepest slope is the field along c at which the band's own path would run downhill throughout. Nothing is relaxed in a field, so it only estimates the intrinsic coercive field. Real films switch by nuclei and moving walls, at lower fields. The free path holds no atoms, and its barrier depends on the cell's size. It was searched with PET-MAD, on which its way between the saddles rests. The other methods have only the saddle that is highest in the main one.", "known_errors": ["The checks against measurements give mean differences, for r²SCAN+rVV10 unless another method is named. Our marks were set beforehand. A value's is in brackets, and changes between compositions or stresses have to be within 50% of their size, with 80% going the right way.", "The polarisation, against the remanent one of AlScN, AlBN, AlYN, AlGdN, GaScN and ZnMgO films: 7% off on 15 values (mark 10%); the changes are 37% off; 6 of 6 go the right way. This met our marks.", "The steepest slope of a uniform reversal's energy against its polarisation, in stress-free cells, against alloy films' coercive fields: 4.0 times as large on 9 values (mark 50%). This missed our marks. In clamped AlScN it's 6 times. Films switch by nuclei and moving walls.", "That slope's relative changes, against those of coercive fields: the changes are 39% off; 12 of 14 go the right way. This met our marks.", "Barriers have no measured values. Other dopants weren't checked, nor the effects of vacancies.", "VASP's r²SCAN+rVV10 differs by 1% on 6 barriers (of 228 meV per formula unit on average).", "In undoped crystals, on 24 barriers (of 409 meV per formula unit on average), the differences from the RPA are 3% for r²SCAN+rVV10, 4% for r²SCAN, 8% for PBEsol, 4% for LDA and 2% for HSE06.", "The free path is searched twice, the second time harder, and the lower sound one is kept. ", "Our DFT code warns that the Berry phases' mesh is coarse, but 2×2×4 k-points changed 7 polarisations by 0.2% at most.", "Another quasi-random arrangement of the dopants changed 12 uniform barriers by 4% on average, and 19 meV per formula unit at most."], "starting_state": {"r²SCAN+rVV10": {"a_A": 3.164, "c_A": 5.258, "c_over_a": 1.662, "mean_u": 0.3742, "least_and_most_buckling_of_a_column_A": [0.53, 0.71], "volume_per_cation_site_A3": 22.79, "by_element": {"Ga": {"coordination": 4.0, "bond_A": 1.932, "bader_charge_e": 1.66}, "Mg": {"coordination": 4.0, "bond_A": 2.031, "bader_charge_e": 1.69}, "Hf": {"coordination": 4.0, "bond_A": 2.025, "bader_charge_e": 2.32}, "N": {"coordination": 3.9, "bond_A": 1.946, "bader_charge_e": -1.72}}, "mean_stress_in_the_plane_GPa": -8.3}, "gap_eV": {"r²SCAN+rVV10": 2.3, "HSE06": 3.16}}, "uniform_reversal": {"by the layered hexagonal structure": {"motion": "Each buckled layer flattens, and buckles the other way.", "barrier_meV_per_formula_unit": {"r²SCAN+rVV10": 551.0, "r²SCAN": 538.4, "PBEsol": 523.8, "LDA": 551.4, "HSE06": 548.1}, "polarisation_uC_per_cm2": {"r²SCAN+rVV10": 135.8, "r²SCAN": 135.1, "PBEsol": 135.5, "LDA": 138.3}, "steepest_slope_as_a_field_there_and_back_MV_per_cm": {"r²SCAN+rVV10": [43.4, 42.7], "r²SCAN": [42.4, 42.3], "PBEsol": [41.3, 40.7], "LDA": [44.0, 43.2]}, "reversed_state's_energy_meV_per_formula_unit": {"r²SCAN+rVV10": 4.0, "r²SCAN": 3.9, "PBEsol": 3.9, "LDA": 4.0}, "r²SCAN+rVV10": {"anions'_mean_travel_against_the_cations_A": 1.324, "effective_charge_of_an_anion_over_that_travel_e": -2.92, "images": {"charge_switched_uC_per_cm2": [0.0, 3.5, 18.0, 42.2, 72.7, 104.5, 135.8, 180.9, 216.6, 243.5, 261.7, 269.6, 271.7], "energy_meV_per_formula_unit": [0.0, 8.8, 65.6, 205.1, 382.5, 508.7, 551.4, 463.5, 283.7, 121.5, 34.5, 8.4, 4.0], "largest_force_left_eV_per_A": 0.04}}, "top": {"r²SCAN+rVV10": {"a_A": 3.164, "c_A": 5.189, "c_over_a": 1.64, "mean_u": 0.5002, "least_and_most_buckling_of_a_column_A": [-0.01, 0.0], "volume_per_cation_site_A3": 22.49, "by_element": {"Ga": {"coordination": 3.1, "bond_A": 1.826, "bader_charge_e": 1.68}, "Mg": {"coordination": 3.4, "bond_A": 1.953, "bader_charge_e": 1.7}, "Hf": {"coordination": 3.9, "bond_A": 2.0, "bader_charge_e": 2.35}, "N": {"coordination": 3.1, "bond_A": 1.846, "bader_charge_e": -1.74}}, "mean_stress_in_the_plane_GPa": -28.7}, "gap_eV": {"r²SCAN+rVV10": 2.19, "HSE06": 2.99}}}}, "lowest_free_path_found": {"search": "PET-MAD relaxed 10 paths, towards 1 reversed state. The one that was kept, by its r²SCAN+rVV10 top, began as the route by the layered hexagonal structure, taken by single columns. It has 18 high summits in PET-MAD, of which r²SCAN+rVV10 refined 1.", "barrier_meV_per_formula_unit": {"r²SCAN+rVV10": 113.7, "r²SCAN": 107.0, "PBEsol": 105.8, "LDA": 113.5, "HSE06": 104.2}, "r²SCAN+rVV10": {"barrier_eV_per_cell": 5.46, "barrier_over_the_lowest_uniform_one": 0.21, "columns_at_the_top": {"under a fifth of the way": 13, "on their way": 1, "over four fifths of the way": 10}}, "top": {"r²SCAN+rVV10": {"a_A": 3.164, "c_A": 5.384, "c_over_a": 1.702, "mean_u": 0.4804, "least_and_most_buckling_of_a_column_A": [-0.73, 0.75], "volume_per_cation_site_A3": 23.34, "by_element": {"Ga": {"coordination": 3.9, "bond_A": 1.925, "bader_charge_e": 1.67}, "Mg": {"coordination": 3.9, "bond_A": 2.022, "bader_charge_e": 1.69}, "Hf": {"coordination": 4.0, "bond_A": 2.017, "bader_charge_e": 2.31}, "N": {"coordination": 3.9, "bond_A": 1.939, "bader_charge_e": -1.72}}, "mean_stress_in_the_plane_GPa": -9.1}, "gap_eV": {"r²SCAN+rVV10": 2.26, "HSE06": 3.12}}}, "changes": {"from": "GaN with Mg on 8.33% of the cation sites and Hf on 8.33% of the cation sites, as a (0001) film at 0% biaxial strain", "the barrier to uniform reversal by the layered hexagonal structure, in meV per formula unit": {"r²SCAN+rVV10": 111.7, "r²SCAN": 102.4, "PBEsol": 106.1, "LDA": 114.2, "HSE06": 105.0, "methods_agree_on_the_sign": "yes"}, "the barrier on the lowest free path found, in meV per formula unit": {"r²SCAN+rVV10": 10.0, "r²SCAN": 9.2, "PBEsol": 8.8, "LDA": 9.8, "HSE06": 8.9, "methods_agree_on_the_sign": "yes"}, "the polarisation that reverses by the layered hexagonal structure, in μC/cm²": {"r²SCAN+rVV10": 9.1, "r²SCAN": 8.9, "PBEsol": 9.1, "LDA": 9.4, "methods_agree_on_the_sign": "yes"}}, "r²SCAN+rVV10_structure_at_the_top_by_the_layered_hexagonal_structure": {"cell_A": [[9.492, 0.0, 0.0], [0.0, 10.96, 0.0], [0.0, 0.0, 10.379]], "fractional_positions": {"Ga": "0.0091 0.9990 0.9659; 0.1720 0.2458 0.9730; 0.0023 0.1611 0.2087; 0.1659 0.4114 0.2285; 0.9895 0.9995 0.4769; 0.1586 0.2456 0.4710; 0.9994 0.1674 0.7319; 0.1651 0.4117 0.7102; 0.0046 0.4993 0.9635; 0.1674 0.7577 0.9366; 0.0065 0.6737 0.2137; 0.1639 0.9210 0.2615; 0.9925 0.5009 0.4727; 0.1666 0.7488 0.5006; 0.0001 0.6654 0.7238; 0.1636 0.9226 0.6900; 0.3329 0.9996 0.9706; 0.4927 0.2500 0.9351; 0.3338 0.1692 0.2539; 0.4929 0.4022 0.2147; 0.5100 0.2464 0.5024; 0.3305 0.1637 0.6941; 0.3309 0.4945 0.9536; 0.5020 0.7500 0.9406; 0.4965 0.9308 0.2258; 0.5035 0.7517 0.4947; 0.5017 0.9213 0.7129; 0.8352 0.2541 0.9657; 0.6597 0.1624 0.1781; 0.6702 0.9996 0.4707; 0.8292 0.2457 0.4664; 0.6690 0.1629 0.7488; 0.8360 0.4153 0.7185; 0.6674 0.5022 0.9461; 0.8366 0.7467 0.9645; 0.8371 0.9225 0.1839; 0.6739 0.5011 0.4865; 0.8354 0.7532 0.4726; 0.6743 0.6716 0.7159; 0.8356 0.9187 0.7495", "Mg": "0.3365 0.0004 0.4753; 0.4996 0.4178 0.7180; 0.3331 0.6643 0.7318; 0.6618 0.9975 0.9626", "Hf": "0.3283 0.6650 0.1930; 0.3340 0.4989 0.4778; 0.8326 0.4144 0.2139; 0.6642 0.6727 0.2216", "N": "0.0011 0.9994 0.2210; 0.1648 0.2468 0.2196; 0.9942 0.1650 0.4791; 0.1501 0.4113 0.4594; 0.9986 0.0019 0.7219; 0.1669 0.2481 0.7244; 0.0007 0.1674 0.9616; 0.1684 0.4137 0.9796; 0.0115 0.5091 0.2117; 0.1635 0.7605 0.2196; 0.9981 0.6648 0.4854; 0.1555 0.9142 0.4727; 0.0005 0.4970 0.7245; 0.1632 0.7558 0.7177; 0.0052 0.6651 0.9520; 0.1705 0.9162 0.9792; 0.3295 0.0039 0.2463; 0.4996 0.2422 0.2183; 0.3341 0.1799 0.4731; 0.5162 0.4127 0.4865; 0.3311 0.9991 0.7004; 0.5008 0.2412 0.7193; 0.3359 0.1644 0.9753; 0.4989 0.4191 0.9463; 0.3346 0.4888 0.2503; 0.4919 0.7667 0.2176; 0.3349 0.6786 0.4495; 0.5109 0.9147 0.4930; 0.3227 0.4985 0.6821; 0.5076 0.7491 0.7179; 0.3315 0.6625 0.9763; 0.4891 0.9117 0.9457; 0.6662 0.9977 0.1978; 0.8322 0.2372 0.2042; 0.6674 0.1634 0.4614; 0.8316 0.4142 0.4387; 0.6713 0.9993 0.7349; 0.8321 0.2525 0.7284; 0.6650 0.1764 0.9653; 0.8338 0.4224 0.9937; 0.6485 0.4948 0.2079; 0.8448 0.7569 0.2126; 0.6686 0.6651 0.4445; 0.8304 0.9145 0.4620; 0.6776 0.5064 0.7249; 0.8367 0.7532 0.7248; 0.6652 0.6669 0.9928; 0.8426 0.9135 0.9712"}}, "run_times": ["one route's r²SCAN+rVV10 relaxations and elastic bands in our DFT code, with starts and steps from PET-MAD (96 atoms): 831 s on 8 vCPUs (AMD EPYC 9755).", "a search for paths with PET-MAD, and its r²SCAN+rVV10 saddles in our DFT code, 2 runs (96 atoms): 2,478 to 4,253 s each on 16 vCPUs (Intel Xeon 6975P-C).", "r²SCAN+rVV10 single points in our DFT code, with a search for lower electronic states and Bader charges (96 atoms): 603 s on 8 vCPUs (AMD EPYC 9755).", "the phases, bands and saddle relaxed again in r²SCAN, in our DFT code, with steps from PET-MAD (96 atoms): 1,097 s on 8 vCPUs (AMD EPYC 9755).", "r²SCAN single points in our DFT code, with a search for lower electronic states (96 atoms): 375 s on 8 vCPUs (AMD EPYC 9755).", "the phases, bands and saddle relaxed again in PBEsol, in our DFT code, with steps from PET-MAD (96 atoms): 505 s on 8 vCPUs (AMD EPYC 9755).", "PBEsol single points in our DFT code, with a search for lower electronic states (96 atoms): 72 s on 8 vCPUs (AMD EPYC 9755).", "the phases, bands and saddle relaxed again in LDA, in our DFT code, with steps from PET-MAD (96 atoms): 777 s on 8 vCPUs (AMD EPYC 9755).", "LDA single points in our DFT code, with a search for lower electronic states (96 atoms): 103 s on 8 vCPUs (AMD EPYC 9755).", "HSE06 single points in our DFT code, with a search for lower electronic states (96 atoms): 37 s on one H100.", "r²SCAN+rVV10 single points in our DFT code, with a search for lower electronic states and Berry phases (96 atoms): 760 s on 8 vCPUs (AMD EPYC 9755).", "r²SCAN single points in our DFT code, with a search for lower electronic states and Berry phases (96 atoms): 624 s on 8 vCPUs (AMD EPYC 9755).", "PBEsol single points in our DFT code, with a search for lower electronic states and Berry phases (96 atoms): 229 s on 8 vCPUs (AMD EPYC 9755).", "LDA single points in our DFT code, with a search for lower electronic states and Berry phases (96 atoms): 206 s on 8 vCPUs (AMD EPYC 9755)."]}